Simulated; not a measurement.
{"formula": "Ba6Sb2I3Cl", "space_group": "C2/m", "property": "relaxed structure and formation energy", "method": {"name": "r²SCAN+rVV10", "program": "dft"}, "notes": ["A learned potential took the relaxation's first steps, and DFT finished it. No distortion of lower symmetry was looked for, except any that an order of spins or orbitals brings, so the crystal may be unstable against one.", "The values with spin–orbit coupling rest on a further run, with no atom moved. All the others leave it out.", "The hull is built from a list of measured and predicted phases of these elements, in the same method. Most of those were relaxed by a learned potential and then loosely by DFT, which in a few left the potential's cell as it was.", "The states at the Fermi level are averaged over about 0.1 eV.", "A label such as Ba1 counts that element's sites, in the structure's order.", "The formation energy is relative to bcc Ba, rhombohedral Sb, solid I₂ and Cl₂ molecules.", "Our list of phases has no other structure of this formula, so none was compared."], "structure": {"cell": {"a": 21.497, "b": 4.954, "c": 9.735, "beta": 105.39}, "sites": [["Ba", "4i", 0.158, 0, 0.5883], ["Ba", "4i", 0.173, 0, 0.0673], ["Ba", "4i", 0.4982, 0, 0.2665], ["Sb", "4i", 0.339, 0, 0.1787], ["I", "2a", 0, 0, 0], ["I", "4i", 0.3305, 0, 0.6681], ["Cl", "2c", 0, 0, 0.5]], "relaxed_in": "r²SCAN+rVV10", "before_relaxation": {"source": "a calculated one from the Alexandria database", "space_group": "C2/m", "cell": {"a": 21.845, "b": 5.009, "c": 9.949, "beta": 105.21}, "sites": [["Ba", "4i", 0.1589, 0, 0.593], ["Ba", "4i", 0.1733, 0, 0.0656], ["Ba", "4i", 0.4959, 0, 0.2636], ["Sb", "4i", 0.3378, 0, 0.1769], ["I", "2a", 0, 0, 0], ["I", "4i", 0.332, 0, 0.6676], ["Cl", "2c", 0, 0, 0.5]]}}, "values": {"formation_energy_eV_per_atom": -1.735, "energy_above_hull_meV_per_atom": 40, "cohesive_energy_eV_per_atom": 3.79, "band_gap_eV": 0.0, "states_at_fermi_level_per_eV_per_atom": 0.39, "unenhanced_sommerfeld_coefficient_mJ_per_K2_per_mol_of_atoms": 0.93, "density_g_per_cm3": 4.93, "volume_Å3_per_atom": 41.65, "magnetic_order": "none", "formation_energy_with_spin_orbit_eV_per_atom": -1.73, "band_gap_with_spin_orbit_eV": 0.0, "states_at_fermi_level_with_spin_orbit_per_eV_per_atom": 0.39, "dimensions_of_bonding": 3, "is_polar": false, "nearest_neighbours_Å": {"Ba–Cl": 3.27, "Ba–Sb": 3.3, "Ba–I": 3.57}, "neighbours": {"Ba1": "1 Cl at 3.27 Å, 2 Sb at 3.35 Å and 3 I (2 at 3.57 and 1 at 3.58 Å) [BaClI₃, with angles of 84, 88, 94 and 177°]", "Ba2": "3 Sb (2 at 3.41 and 1 at 3.44 Å) and 3 I (2 at 3.59 and 1 at 3.60 Å)", "Ba3": "1 Sb at 3.30 Å, 2 Cl at 3.36 Å and 3 I (1 at 3.57 and 2 at 3.59 Å)", "Sb": "6 Ba at 3.30 to 3.44 Å [octahedron, angles 84 to 95°]", "I1 and I2": "6 Ba at 3.57 to 3.60 Å [IBa₆ octahedron, angles 82 to 96°]", "Cl": "6 Ba (2 at 3.27 and 4 at 3.36 Å) [ClBa₆ octahedron, angles 85 to 95°]"}, "lowest_mixture_of_other_formulas": [{"formula": "Ba3SbI2", "space_group": "Fddd", "share_of_atoms": 0.571, "formation_energy_eV_per_atom": -1.666, "structure_is_from": "Alexandria"}, {"formula": "Ba5Sb3Cl", "space_group": "P6_3/mcm", "share_of_atoms": 0.214, "formation_energy_eV_per_atom": -1.661, "structure_is_by_analogy": true}, {"formula": "BaICl", "space_group": "Pnma", "share_of_atoms": 0.179, "formation_energy_eV_per_atom": -2.617, "structure_is_by_analogy": true}, {"formula": "Ba", "share_of_atoms": 0.036}], "energy_above_that_mixture_meV_per_atom": 40}, "notes_on_the_results": {"notes": ["Through its 3 I and 1 Cl, Ba1 shares edges with 5 Ba, and corners with 10 Ba (Ba–Cl/I–Ba 86 to 180°). Through its 3 I, Ba2 shares edges with 3 Ba, and corners with 9 Ba (Ba–I–Ba 86 to 180°). Through its 3 I and 2 Cl, Ba3 shares edges with 8 Ba, and corners with 9 Ba (Ba–Cl/I–Ba 86 to 180°). That count leaves out Sb.", "No moments survive from a start with parallel spins. The first, coarse run had moments, which died in the relaxation."], "on_the_method": {"known_error": "On compounds with a large volume per atom in our tests, it missed measured formation enthalpies by 0.06 eV per atom and volumes by 1.7% on average. Its competing phases and elements may have used any of our builds. Put on one zero, their energies agreed within 0.13 meV per atom in nine of ten, but about one magnetic run in fifty ended in another state."}}, "run_times": {"relaxation_and_ground_state": ["The learned potential PET-MAD, first guess at the structure, which DFT may not use (12 atoms): 16 s on 4 vCPUs (Intel Xeon).", "r²SCAN+rVV10 single point (12 atoms, 24 k-points, spin-polarised): 32 s on 4 vCPUs (Intel Xeon).", "r²SCAN+rVV10 single point, 2 runs (12 atoms, 80 k-points, light settings): 11 s and 24 s (spin-polarised) on 16 vCPUs (Intel Xeon).", "r²SCAN+rVV10 relaxation, 3 runs (12 atoms): from 31 s (200 k-points, 2 steps) to 87 s (80 k-points, spin-polarised, 6 steps) on 16 vCPUs (Intel Xeon), summing to 3.0 min.", "r²SCAN+rVV10 single point with band energies (12 atoms, 96 k-points, bands at 156 k-points): 42 s on 16 vCPUs (Intel Xeon).", "r²SCAN+rVV10 single point with density of states (12 atoms, 36 k-points, 288-point k-mesh for the density of states): 16 s on 16 vCPUs (Intel Xeon).", "r²SCAN+rVV10+SOC single point with density of states (12 atoms, 36 k-points, 288-point k-mesh for the density of states): 80 s on 16 vCPUs (Intel Xeon).", "Together these used 98 vCPU-minutes."]}}